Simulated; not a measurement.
{"formula": "Mg6Ni5Cu", "space_group": "Cmmm", "property": "orbital make-up of the electronic states", "method": {"name": "r²SCAN, with Löwdin's projections of the states", "program": "our DFT code", "known_error": "In our tests on 61 crystals, our DFT code and VASP agreed within 0.05 eV on a centre and 1 point on a share nine times in ten, but another choice of orbitals often changes a share by 10 to 60% of itself, and typically moves a centre by 0.1 eV, or by 0.3 for an early metal's d and 0.7 for a metal's p."}, "notes": ["Our DFT code projects the states on free atoms' orbitals, made orthogonal by Löwdin's method, and our own script averages over energy, so counts and shares are approximate.", "A shell's centre is the mean energy of the middle 80% of its filled states, over all its element's atoms, and its marks are the means around their 10% and 90% points. Its count includes its share of the bonds, so a formally empty shell has one too.", "Energies are from the Fermi level, and states are counted down to −12 eV. A shell may have gaps between its marks, so its centre is a mean and needn't be a level. Weight in a distant band can pull a mark far out, and the centre too.", "Densities of states are of both spins, and are converged to about 5%, except beside narrow peaks and in dips. Those at the Fermi level are averaged over about 0.1 eV, so beside a steep edge they take in its tail."], "caution": "Some of these results are doubtful; see the notes after them.", "values": {"filled_shells": {"Ni 3d": {"electrons_per_atom": 9.1, "centre_eV": -1.69, "lower_mark_eV": -2.7, "upper_mark_eV": -1.0}, "Cu 3d": {"electrons_per_atom": 9.9, "centre_eV": -3.33, "lower_mark_eV": -3.8, "upper_mark_eV": -2.4}}, "states_at_the_fermi_level_per_eV_per_atom": 0.39, "mean_states_per_eV_per_atom_in_ranges_from_the_fermi_level": {"−1.5 to 0 eV": 1.29, "−0.3 to 0 eV": 0.38, "0 to 0.3 eV": 0.45, "0 to 1.5 eV": 0.36}, "shares_at_the_fermi_level_percent": {"Ni 3d": 48, "Cu 3d": 2, "the rest": 51}, "states_at_the_fermi_level_per_eV_per_atom_of_its_element": {"Ni 3d": 0.45, "Cu 3d": 0.073}}, "structure": {"cell": {"a": 4.292, "b": 12.889, "c": 6.063}, "sites": [["Mg", "4k", 0, 0, 0.2463], ["Mg", "8n", 0, 0.3314, 0.2481], ["Ni", "2b", 0.5, 0, 0], ["Ni", "4i", 0, 0.1652, 0], ["Ni", "4j", 0, 0.1658, 0.5], ["Cu", "2c", 0.5, 0, 0.5]], "relaxed_in": "r²SCAN", "starting_structure": "a calculated one from the Alexandria database"}, "ground_state": {"method": "r²SCAN", "program": "our DFT code", "energy_above_hull_meV_per_atom": 64, "magnetic_order": "ferromagnetic"}, "notes_on_the_results": {"notes": ["Within 1.5 eV of the Fermi level the density of states, per eV and atom and averaged over about 0.1 eV, is highest (3.76) at −1.35 eV. It stays above half of that from −1.88 to −1.12 eV, which reaches beyond those 1.5 eV. Within 1.5 eV of the Fermi level it is lowest (0.26) at the upper end of that range.", "The rest of the states lies in shells that aren't named, such as most elements' outer s, or in no orbital, as between the atoms. At the Fermi level it is so large that the named shells are a poor description. Most metals' empty p shells aren't projected on, so their neighbours' counts and shares take in part of that weight.", "The remaining notes are on the crystal's structure and ground state.", "The crystal's relaxation began in space group P2/m with 12 atoms in the primitive cell, and ended within 0.03 Å of the higher symmetry of space group Cmmm.", "DFT often gives a metal weak moments that the real one lacks, so this one's may not be real."]}, "run_times": {"this_property": ["Our DFT code, r²SCAN single point with density of states (12 atoms, 324 k-points, 1,760-point k-mesh for the density of states, spin-polarised): 99 s on 16 vCPUs (AMD EPYC)."]}}